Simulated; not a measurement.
{"formula": "TiCo3", "space_group": "P6_3/mmc", "property": "magnetocrystalline anisotropy and orbital moments", "method": {"name": "r²SCAN with spin–orbit coupling, in the projected form, by second variation, summed by tetrahedra, without the spins' canting", "program": "dft", "known_error": "On 20 ferromagnetic metals in our tests, given their measured structures and orders, it had the measured easy direction for 16 and the anisotropy constant within a factor of two for 10, but another order can reverse its sign. r²SCAN has no unique form for spins that can tilt. On 60 random magnets with small cells, in the DFT code but with smearing, older PAW data and coarser k-meshes, the spin–orbit part in its multicollinear form, which we trust less, differed from the projected form's by a median of 21%, and had the other sign for 6."}, "notes": ["The anisotropy is for 0 K, and includes the dipolar energy. We haven't tested the orbital moments against measurements.", "The remaining notes are on the crystal's structure and ground state.", "r²SCAN puts the magnetic metals Cr, Fe and Co too low in energy beside many of their compounds, so one that has been made can seem unstable, most of all where that element is among its competing phases.", "r²SCAN can give a metal moments that are too large, or that the real one lacks, and can choose the wrong order."], "caution": "The crystal's structure or ground state is in some doubt; see the notes after the results.", "values": {"anisotropy_constant_MJ_per_m3": -5.12, "anisotropy_energy_meV_per_magnetic_atom": -0.5, "easy_plane_at_right_angles_to": "c", "direction_is_clear_of_the_k_point_error": true, "field_that_turns_it_out_of_the_plane_T": 16, "spin_magnetisation_T": 0.8, "orbital_moments_μB": {"spins along c": {"Ti": -0.016, "Co": 0.059}, "spins along a": {"Ti": -0.019, "Co": 0.088}}}, "structure": {"cell": {"a": 5.036, "c": 4.24}, "sites": [["Ti", "2c", "1/3", "2/3", 0.25], ["Co", "6h", 0.8382, 0.6764, 0.25]], "relaxed_in": "r²SCAN", "starting_structure": "a calculated one from the Open Quantum Materials Database"}, "ground_state": {"method": "r²SCAN", "program": "dft", "energy_above_hull_meV_per_atom": 97, "magnetic_order": "ferrimagnetic"}, "notes_on_the_results": {"notes": ["Spin–orbit coupling is added to the collinear state by second variation. In r²SCAN the spin moments within atomic spheres are Ti −0.61, Co 1.45 μB. The magnetic atoms are taken to be those of Co.", "The spins lie in the plane at right angles to c. Along c they cost 0.50 meV per magnetic atom more, so K = −5.12 MJ/m³, to within about 0.36 from the k-points and how they are summed.", "In meV per magnetic atom, the energy along a less that along c is made of −0.43 from spin–orbit coupling in second variation with smearing, −0.07 from removing the smearing and +0.00 from the dipolar fields between the atoms (without a sample's shape). Half the change in each element's spin–orbit energy is Ti +0.00, Co −0.42. That splits what two elements cause together equally between them, and would add up to the first part if second order were exact.", "Orbital moments are means over a site's atoms, projected on orthogonalised (Löwdin) atomic orbitals, in second variation, and positive where parallel to the atom's spin.", "As a magnet it has no easy axis, and so no magnetic hardness.", "The dipolar part is summed over the spin density of the run without spin–orbit coupling. It leaves out each atom's field on itself, taking an atom to be all the points that lie nearest to it.", "In its projected form, r²SCAN sees the spin density only along the direction that is being tested, so a tilt of the spins away from that direction has no exchange field. Symmetry lets the spins cant when they lie along some of these directions. The projected form leaves out the energy of that canting, which can exceed the whole anisotropy, and reverse its sign.", "The finest k-mesh has 15,552 points. The directions' energies are summed on it by tetrahedra, which have no smearing but converge more slowly with the k-mesh. The density, the spin and orbital moments and the elements' shares have a Gaussian smearing of 0.1 eV. The PAW data and the cutoff, of 561 eV, are the defaults of the DFT code.", "The remaining notes are on the crystal's structure and ground state.", "Another structure of this formula, a measured one (COD 1523987) in space group Pm-3m, lies 53 meV per atom below the crystal."]}, "run_times": {"this_property": ["r²SCAN single point (8 atoms, 576 k-points, spin-polarised): 15 s on 4 vCPUs (Intel Xeon).", "NumPy and SciPy, dipolar sum over the spin density: 4 s on 4 vCPUs (Intel Xeon).", "r²SCAN single point with force-theorem magnetic anisotropy, continued from the converged state, 2 runs (8 atoms, 576 k-points, spin-polarised): 2.4 min (4,608-point k-mesh for the non-self-consistent bands) and 4.2 min (15,552-point k-mesh for the non-self-consistent bands) on 4 vCPUs (Intel Xeon).", "Together these used 28 vCPU-minutes."]}}